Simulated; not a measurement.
{"formula": "CsCdInAs2", "space_group": "C2/m", "property": "band gap", "method": {"name": "HSE06, without phonons or spin–orbit coupling, but for the values that name the coupling", "program": "dft", "known_error": "In our tests on 27 semiconductors to which it gave under 1 eV, HSE06 missed the measured gap by 0.2 eV on average."}, "notes": ["Coordinates of k are in the reciprocal axes of the conventional cell."], "structure": {"cell": {"a": 14.205, "b": 4.439, "c": 10.431, "beta": 98.78}, "sites": [["Cs", "4i", 0.1554, 0, 0.1635], ["Cd", "4i", 0.1782, 0, 0.5731], ["In", "4i", 0.4499, 0, 0.3167], ["As", "4i", 0.1196, 0, 0.8093], ["As", "4i", 0.3725, 0, 0.5625]], "relaxed_in": "r²SCAN+rVV10", "starting_structure": "a calculated one from the Alexandria database"}, "values": {"band_gap_eV": 0.87, "gap_type": "indirect", "valence_top_at": "zone-boundary point k = (0, 0, 0.5)", "conduction_bottom_at": "Γ", "least_direct_gap_eV": 0.91, "least_direct_gap_at": "Γ", "band_gap_with_spin_orbit_eV": 0.84}, "ground_state": {"method": "r²SCAN+rVV10", "program": "dft", "energy_above_hull_meV_per_atom": 30, "band_gap_eV": 0.58, "magnetic_order": "none"}, "notes_on_the_results": {"notes": ["The gap with spin–orbit coupling is HSE06's, less the 0.03 eV that the coupling takes from the gap in r²SCAN on this structure."]}, "run_times": {"this_property": ["HSE06 single point with band energies (10 atoms, 48 k-points, bands at 4 k-points): 56 s on 16 vCPUs (Intel Xeon).", "r²SCAN single point, 2 runs (10 atoms): 11 s (30 k-points) and 25 s (120 k-points) on 4 vCPUs (Intel Xeon).", "r²SCAN single point with band energies, 2 runs (10 atoms, 80 k-points): 12 s (bands at 43 k-points) and 25 s (bands at 133 k-points) on 16 vCPUs (Intel Xeon).", "r²SCAN single point with band energies, 2 runs (10 atoms, 80 k-points, bands at 10 k-points): 23 to 24 s each on 4 vCPUs (Intel Xeon).", "r²SCAN+SOC single point with band energies (10 atoms, 48 k-points, with a search for the band edges over many further k-points): 25 s on 16 vCPUs (Intel Xeon).", "Together these used 37 vCPU-minutes.", "Of these, the runs added for a study of the band edges with spin–orbit coupling (methods run: r²SCAN, r²SCAN+SOC) used 22 vCPU-minutes.", "A calculation may also rest on runs that weren't added for it."]}}